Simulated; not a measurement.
{"formula": "Ba2MgPd4Ge3", "space_group": "P-4m2", "property": "plasma frequency and Fermi velocity", "method": {"name": "r²SCAN", "program": "The DFT code and BoltzTraP2 26.3.1", "known_error": "In our tests on 28 metals, its plasma frequencies missed the measured ones by 13% in the median and were mostly too high, most of all in the magnets Fe and FeSn, at 1.7 and 2.6 times the measured."}, "notes": ["BoltzTraP2 interpolated the bands from 252 irreducible k-points. The sums over the Fermi surface are at 300 K, without spin–orbit coupling. The plasma frequency is Drude's, unscreened. All electrons are taken to have one mean free path λ, which isn't calculated. Correlations that make electrons heavier are left out."], "structure": {"cell": {"a": 4.473, "c": 10.697}, "sites": [["Ba", "2g", 0, 0.5, 0.2539], ["Mg", "1a", 0, 0, 0], ["Pd", "1c", 0.5, 0.5, 0.5], ["Pd", "1d", 0, 0, 0.5], ["Pd", "2g", 0, 0.5, 0.8666], ["Ge", "1b", 0.5, 0.5, 0], ["Ge", "2g", 0, 0.5, 0.6158]], "relaxed_in": "r²SCAN", "starting_structure": "a calculated one from the Alexandria database"}, "values": {"plasma_frequency_eV": 4.0, "rms_fermi_velocity_1e5_m_per_s": 4.76, "resistivity_times_mean_free_path_1e-16_ohm_m2": 15.6, "lowest_plasma_frequency_eV": 3.06, "highest_plasma_frequency_eV": 4.4, "resistivity_times_mean_free_path_along_best_axis_1e-16_ohm_m2": 12.9, "resistivity_times_mean_free_path_along_worst_axis_1e-16_ohm_m2": 26.8}, "ground_state": {"method": "r²SCAN", "program": "dft", "energy_above_hull_meV_per_atom": 75, "magnetic_order": "none"}, "notes_on_the_results": {"notes": ["The plasma frequency is 4.40 eV in the ab plane and 3.06 along c, with a root mean square of 4.00. On their own k-mesh, these sums have 0.58 states per eV and atom at the Fermi level.", "The resistivity times λ is 12.9 × 10⁻¹⁶ Ω m² in the ab plane and 26.8 along c, with a harmonic mean of 15.6."]}, "run_times": {"this_property": ["r²SCAN single point with band energies (10 atoms, 200 k-points, bands at 50 k-points): 46 s on 4 vCPUs (Intel Xeon).", "r²SCAN single point with band energies, 4 runs (10 atoms, 200 k-points): from 14 s (bands at 252 k-points) to 1.7 min (bands at 320 k-points) on 16 vCPUs, summing to 2.9 min.", "BoltzTraP2, band interpolation and Boltzmann transport, 3 runs (10 atoms, 7 bands): from 2 s (50 irreducible k-points) to 2 s (252 irreducible k-points) on 4 vCPUs (AMD EPYC), summing to 6 s.", "Together these used 50 vCPU-minutes."]}}